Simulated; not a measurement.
{"formula": "TaMnRuSn", "space_group": "F-43m", "property": "band gap", "method": {"name": "HSE06, without phonons or spin–orbit coupling, but for the values that name the coupling", "program": "dft", "known_error": "In our tests on eight compounds of Cr, Fe, Co or Ni without moments, HSE06's gap was always wider than the measured one, by 0.5 to 2.3 eV, about as much as it lay above plain r²SCAN's."}, "notes": ["In our tests on eight semiconductors of Ru or Ir, HSE06's gaps were 0.3 eV wider than measured on average, and r²SCAN's were the nearer in six.", "The change that spin–orbit coupling makes to the gap is from HSE06 made self-consistent with it."], "values": {"band_gap_eV": 0.76, "gap_type": "indirect", "valence_top_at": "Γ", "conduction_bottom_at": "X", "least_direct_gap_eV": 1.67, "least_direct_gap_at": "X", "band_gap_with_spin_orbit_eV": 0.65, "least_direct_gap_with_spin_orbit_eV": 1.63}, "structure": {"cell": {"a": 6.237}, "sites": [["Ta", "4a", 0, 0, 0], ["Mn", "4c", 0.25, 0.25, 0.25], ["Ru", "4d", 0.75, 0.75, 0.75], ["Sn", "4b", 0.5, 0.5, 0.5]], "relaxed_in": "r²SCAN", "starting_structure": "a calculated one from the Open Quantum Materials Database"}, "ground_state": {"method": "r²SCAN", "program": "dft", "energy_above_hull_meV_per_atom": 93, "band_gap_eV": 0.17, "band_gap_with_spin_orbit_eV": 0.1, "magnetic_order": "none"}, "run_times": {"this_property": ["HSE06 single point, 2 runs (4 atoms): 6 s (4×4×4 k-mesh) and 9 s (6×6×6 k-mesh) on 16 vCPUs (AMD EPYC).", "HSE06+SOC single point (4 atoms, 4×4×4 k-mesh): 26 s on 16 vCPUs (AMD EPYC).", "Together these used 11 vCPU-minutes."]}}